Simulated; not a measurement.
{"material": "amorphous SiO₂/largely crystalline HfO₂ with an oxide layer of 75% Pa and 25% Ga", "family": "dipole layers between amorphous silica and largely crystalline hafnia", "design": {"dopant": "Pa", "codopant": "Ga", "share": 25}, "added_cations_1e14_per_cm2": {"Ga": 1.81, "Pa": 5.44}, "method": "Learned potentials made this structure. NEP89 quenched the two films, and PET-MAD relaxed them, and then, with every mass set to 25 u, melted the middle of the stack at 5000 K, held it at 3200 K for 4.5 ps, cooled it to 1400 K in 9 ps and then to 100 K, and relaxed it. r²SCAN at 500 eV (PAW, Γ point, dipole correction) then relaxed it for up to 12 steps, towards 0.12 eV/Å. Atoms tagged 0 stayed where the potentials put them, and those tagged 2 moved as one body. The undoped stacks' and crystalline oxides' values were calculated beforehand in the DFT code, with the same PAW files. A threshold shift is the vacuum step of a blank, which is the same stack with a layer of HfO₂, less this stack's.", "check_against_measurements": "This method missed its check: for six elements, differences between mean shifts were 0.32 V off, where 0.25 was allowed and predicting no change gives 0.44. That supports a large change's direction, and not its size. The other quantities are unchecked. No measured shift was compared for Ga. No measured shift was compared for Pa.", "limits": "There is no silicon channel, gate metal or fixed charge, and the layer was put at the interface by hand. The potentials have no explicit long-range electrostatics. PET-MAD's energies favour large dipoles more than r²SCAN's do, so it probably exaggerates differences between layers. The slab's free faces can set its gap. The melt's height is fixed by an assumed volume for each oxide, which the added thickness mostly repeats.", "note": "This is one small glass. Its step scatters from glass to glass by 0.6 to 1.2 V, depending on the layer, so only the mean of many is a prediction. A state's shares are as the DFT code divides it among the atoms, and another division would give other shares.", "zero_of_the_shifts": "The blank only adds HfO₂ to HfO₂, which should shift nothing, yet its vacuum step lies 0.26 ± 0.05 V from that of the stack with no layer, for an unknown cause. So the zero of these shifts is unsure by about that much, and those from the blank were mostly more negative than the measured ones. This layer's mean shift is negative from the blank and positive from the stack with no layer, so the calculation doesn't show which way it moves a threshold.", "threshold_shift_of_all_cells_V": {"mean": -0.136, "standard_error": 0.065, "cells": 128, "mean_from_the_stack_with_no_layer": 0.129}, "r2SCAN": {"vacuum_step_hafnia_less_silica_eV": -0.961, "slab_gap_eV": 2.264, "highest_filled_state_shares": {"Si": 0.0, "O": 0.93, "Hf": 0.06, "Pa": 0.0, "Ga": 0.0}, "lowest_empty_state_shares": {"Si": 0.0, "O": 0.13, "Hf": 0.0, "Pa": 0.86, "Ga": 0.0}, "threshold_shift_V": -0.733, "largest_force_left_eV_per_angstrom": 0.091, "dopants": {"Ga": {"effective_coordination_number": 3.87, "oxygen_bond_angstrom": 1.842, "share_of_its_oxygens_on_Si": 0.62, "share_of_its_oxygens_on_Hf": 0.25}, "Pa": {"effective_coordination_number": 5.57, "oxygen_bond_angstrom": 2.172, "share_of_its_oxygens_on_Si": 0.17, "share_of_its_oxygens_on_Hf": 0.54}}, "Si_O_Si_bridges": 43, "oxygens_on_one_Si": 10, "O_O_bonds": 0}, "structure_from_the_learned_potentials": {"cell_angstrom": [10.5, 10.5, 30.0], "elements": "Si O O O O O Si O O O O O Si Si O Si O O O Si O O O Si O Si Si Si O O Si Si O Si Si Si O O O Si Si O Si O O Si O O O O O Si O Si O O O O Si O Si O Si O O O O O O O O O O O O O O O Hf Hf O O O O O Hf Hf Hf Hf O O O O O O O Hf O Hf Hf O Hf O Hf Hf O O O O O Hf O O O O O O Hf O O O Hf O O Hf Hf O Hf O O Hf O Hf Hf O Hf O O O O O O Hf Hf O O O O Pa Ga O Pa O Pa O O O O Pa O O O Ga O O O Pa O Pa O", "tags": "11011111001111111000010010000111011000100000100000101010101000101110011111122212122121211121221121222221222111211212211212111112221221221112221111111111111111111111111111", "positions_angstrom": [[9.096, 2.587, 11.712], [9.546, 7.668, 13.925], [5.498, 1.942, 8.048], [5.37, 7.929, 12.166], [6.728, 3.056, 14.074], [3.573, 7.716, 10.279], [2.469, 6.685, 9.725], [7.792, 1.681, 12.049], [8.62, 5.064, 6.948], [3.021, 6.167, 8.254], [2.664, 0.817, 12.423], [9.911, 6.42, 11.496], [4.859, 8.534, 10.762], [6.551, 1.742, 13.132], [3.915, 5.505, 12.968], [6.876, 7.612, 12.651], [8.644, 4.072, 11.254], [2.45, 4.68, 6.045], [6.457, 4.384, 8.277], [3.416, 8.642, 6.509], [3.221, 0.674, 7.688], [8.376, 5.907, 9.401], [1.993, 8.897, 7.305], [6.089, 3.212, 7.226], [9.753, 5.188, 13.802], [8.752, 9.887, 7.57], [2.376, 6.126, 6.739], [6.188, 8.374, 8.06], [5.011, 3.895, 6.222], [3.686, 1.775, 10.155], [2.385, 5.446, 12.564], [3.994, 0.984, 11.538], [9.232, 0.253, 6.271], [8.566, 5.65, 10.963], [10.31, 6.534, 13.05], [0.744, 7.982, 7.832], [3.233, 3.182, 8.041], [9.786, 8.64, 7.743], [1.099, 7.502, 9.359], [7.53, 5.58, 8.064], [8.826, 3.444, 6.849], [0.48, 1.343, 7.888], [0.002, 1.269, 6.328], [3.533, 9.895, 5.479], [2.228, 5.586, 10.924], [3.462, 3.5, 6.441], [7.404, 2.807, 6.378], [4.726, 8.61, 7.442], [8.807, 0.345, 8.889], [3.287, 2.171, 5.534], [7.789, 8.925, 12.573], [3.953, 1.818, 8.59], [9.946, 2.675, 13.086], [2.821, 0.724, 6.082], [1.59, 4.168, 13.247], [9.991, 2.781, 5.922], [2.839, 8.864, 17.278], [9.069, 2.975, 8.391], [1.721, 0.089, 13.534], [6.768, 6.92, 7.642], [9.789, 1.638, 8.948], [0.836, 6.633, 6.901], [0.162, 3.804, 13.989], [7.237, 9.408, 7.396], [4.499, 10.056, 11.021], [10.021, 1.924, 10.532], [7.962, 1.948, 16.646], [3.229, 7.18, 5.828], [1.272, 0.677, 5.568], [7.366, 6.33, 11.788], [9.56, 6.197, 18.602], [6.061, 8.468, 9.668], [0.968, 1.994, 20.597], [8.944, 5.369, 20.864], [8.98, 1.801, 20.846], [10.108, 5.369, 24.472], [2.051, 5.375, 24.511], [7.619, 3.627, 22.703], [2.436, 1.957, 19.2], [0.903, 0.119, 24.092], [3.965, 0.33, 18.707], [10.145, 3.618, 22.515], [2.052, 8.868, 24.511], [6.48, 3.682, 18.475], [4.852, 5.381, 24.453], [10.433, 10.499, 20.433], [3.483, 8.873, 22.977], [10.412, 3.727, 20.433], [2.548, 5.469, 19.168], [3.796, 9.016, 20.871], [4.854, 1.88, 24.455], [1.06, 5.416, 20.624], [10.145, 7.121, 22.515], [4.894, 7.125, 22.495], [1.082, 8.8, 20.824], [0.506, 9.484, 16.321], [8.736, 5.376, 22.999], [3.702, 3.664, 18.846], [8.735, 1.876, 22.999], [0.903, 7.121, 24.094], [7.621, 7.128, 22.704], [6.144, 0.129, 24.087], [4.852, 8.878, 24.451], [2.52, 8.817, 19.354], [0.904, 3.62, 24.094], [2.365, 0.121, 22.693], [4.892, 3.624, 22.498], [9.597, 0.577, 18.426], [9.129, 8.878, 20.726], [3.73, 5.244, 20.873], [6.145, 3.628, 24.086], [9.03, 0.106, 14.902], [6.278, 8.976, 20.538], [7.292, 5.378, 24.516], [2.044, 1.581, 17.107], [2.367, 3.624, 22.696], [10.108, 8.877, 24.471], [10.468, 4.853, 17.284], [7.94, 8.433, 16.373], [2.054, 1.87, 24.511], [5.186, 4.974, 15.702], [6.145, 7.128, 24.084], [9.164, 3.611, 18.742], [6.292, 5.259, 20.601], [5.425, 7.188, 20.318], [7.712, 5.371, 19.081], [1.304, 7.278, 18.879], [3.484, 1.873, 22.979], [7.295, 1.88, 24.521], [7.617, 0.13, 22.705], [5.049, 3.652, 20.367], [7.292, 8.88, 24.517], [3.483, 5.376, 22.979], [5.208, 0.065, 20.37], [2.364, 7.124, 22.692], [8.735, 8.879, 22.998], [1.504, 0.062, 19.131], [6.695, 0.146, 18.319], [3.704, 1.898, 20.836], [4.892, 0.126, 22.498], [10.112, 1.87, 24.468], [10.143, 0.117, 22.512], [10.318, 7.162, 20.359], [8.349, 6.795, 15.535], [0.468, 9.847, 12.829], [6.615, 6.942, 14.171], [5.219, 1.631, 16.234], [5.147, 1.796, 12.314], [3.574, 0.194, 16.428], [4.817, 6.18, 14.39], [1.882, 5.584, 17.067], [6.99, 10.339, 16.099], [6.705, 6.965, 18.77], [6.432, 3.495, 16.169], [6.225, 1.88, 20.45], [1.151, 3.764, 18.698], [1.168, 1.228, 14.574], [10.279, 6.517, 16.057], [7.852, 1.774, 18.976], [8.047, 5.12, 16.625], [0.044, 3.512, 15.603], [1.427, 6.688, 13.215], [9.294, 9.521, 13.429], [6.514, 0.435, 14.083], [3.507, 7.128, 15.212], [2.64, 9.671, 14.536], [10.488, 0.946, 16.325], [3.851, 7.09, 19.063], [1.736, 7.589, 15.952], [5.136, 9.395, 16.084]]}, "structure_after_r2SCAN": {"cell_angstrom": [10.5, 10.5, 30.0], "elements": "Si O O O O O Si O O O O O Si Si O Si O O O Si O O O Si O Si Si Si O O Si Si O Si Si Si O O O Si Si O Si O O Si O O O O O Si O Si O O O O Si O Si O Si O O O O O O O O O O O O O O O Hf Hf O O O O O Hf Hf Hf Hf O O O O O O O Hf O Hf Hf O Hf O Hf Hf O O O O O Hf O O O O O O Hf O O O Hf O O Hf Hf O Hf O O Hf O Hf Hf O Hf O O O O O O Hf Hf O O O O Pa Ga O Pa O Pa O O O O Pa O O O Ga O O O Pa O Pa O", "tags": "11011111001111111000010010000111011000100000100000101010101000101110011111122212122121211121221121222221222111211212211212111112221221221112221111111111111111111111111111", "positions_angstrom": [[9.187, 2.59, 11.665], [9.658, 7.659, 13.811], [5.498, 1.942, 8.048], [5.466, 7.91, 12.158], [6.92, 3.054, 13.98], [3.597, 7.765, 10.29], [2.506, 6.72, 9.714], [7.895, 1.661, 11.958], [8.62, 5.064, 6.948], [3.021, 6.167, 8.254], [2.768, 0.816, 12.359], [10.028, 6.392, 11.422], [4.918, 8.531, 10.769], [6.682, 1.73, 13.06], [4.05, 5.483, 12.91], [7.002, 7.628, 12.589], [8.729, 4.069, 11.222], [2.45, 4.68, 6.045], [6.457, 4.384, 8.277], [3.416, 8.642, 6.509], [3.221, 0.674, 7.688], [8.42, 5.905, 9.369], [1.993, 8.897, 7.305], [6.089, 3.212, 7.226], [9.896, 5.167, 13.713], [8.752, 9.887, 7.57], [2.376, 6.126, 6.739], [6.188, 8.374, 8.06], [5.011, 3.895, 6.222], [3.75, 1.786, 10.156], [2.519, 5.439, 12.503], [4.111, 0.994, 11.512], [9.232, 0.253, 6.271], [8.661, 5.645, 10.919], [10.448, 6.521, 12.967], [0.744, 7.982, 7.832], [3.233, 3.182, 8.041], [9.786, 8.64, 7.743], [1.126, 7.524, 9.36], [7.53, 5.58, 8.064], [8.826, 3.444, 6.849], [0.48, 1.343, 7.888], [0.002, 1.269, 6.328], [3.533, 9.895, 5.479], [2.324, 5.582, 10.876], [3.462, 3.5, 6.441], [7.404, 2.807, 6.378], [4.726, 8.61, 7.442], [8.807, 0.345, 8.889], [3.287, 2.171, 5.534], [7.909, 8.94, 12.454], [3.953, 1.818, 8.59], [10.054, 2.654, 13.03], [2.821, 0.724, 6.082], [1.735, 4.136, 13.153], [9.991, 2.781, 5.922], [3.103, 8.97, 17.068], [9.069, 2.975, 8.391], [1.842, 0.028, 13.428], [6.768, 6.92, 7.642], [9.789, 1.638, 8.948], [0.836, 6.633, 6.901], [0.31, 3.791, 13.883], [7.237, 9.408, 7.396], [4.646, 10.073, 11.023], [10.114, 1.924, 10.504], [8.217, 1.94, 16.529], [3.229, 7.18, 5.828], [1.272, 0.677, 5.568], [7.47, 6.329, 11.75], [9.841, 6.239, 18.409], [6.099, 8.442, 9.664], [1.315, 2.052, 20.426], [9.291, 5.415, 20.67], [9.338, 1.87, 20.658], [10.456, 5.417, 24.275], [2.399, 5.423, 24.314], [7.968, 3.675, 22.506], [2.747, 2.005, 19.016], [1.251, 0.167, 23.895], [4.239, 0.381, 18.473], [10.494, 3.666, 22.318], [2.401, 8.916, 24.315], [6.77, 3.676, 18.369], [5.201, 5.429, 24.256], [10.766, 10.534, 20.254], [3.832, 8.921, 22.78], [10.745, 3.78, 20.257], [2.867, 5.509, 18.957], [4.111, 9.074, 20.656], [5.203, 1.928, 24.258], [1.399, 5.497, 20.391], [10.493, 7.169, 22.318], [5.242, 7.173, 22.298], [1.42, 8.817, 20.607], [0.732, 9.546, 16.222], [9.084, 5.424, 22.802], [4.004, 3.72, 18.656], [9.084, 1.924, 22.802], [1.252, 7.169, 23.897], [7.97, 7.176, 22.507], [6.492, 0.177, 23.89], [5.201, 8.926, 24.254], [2.834, 8.89, 19.14], [1.253, 3.668, 23.897], [2.713, 0.169, 22.497], [5.241, 3.672, 22.302], [9.847, 0.599, 18.282], [9.46, 8.928, 20.519], [4.082, 5.319, 20.65], [6.494, 3.676, 23.89], [9.206, 0.076, 14.816], [6.579, 8.98, 20.322], [7.641, 5.426, 24.319], [2.296, 1.622, 16.923], [2.716, 3.672, 22.5], [10.457, 8.925, 24.274], [10.711, 4.855, 17.13], [8.151, 8.452, 16.263], [2.403, 1.918, 24.314], [5.45, 4.995, 15.567], [6.494, 7.176, 23.887], [9.467, 3.648, 18.568], [6.632, 5.289, 20.453], [5.705, 7.203, 20.126], [8.003, 5.392, 18.925], [1.586, 7.382, 18.561], [3.833, 1.921, 22.783], [7.644, 1.928, 24.324], [7.966, 0.178, 22.508], [5.367, 3.689, 20.188], [7.641, 8.928, 24.32], [3.832, 5.424, 22.782], [5.522, 0.084, 20.148], [2.713, 7.172, 22.495], [9.084, 8.927, 22.801], [1.786, 0.123, 18.938], [6.952, 0.23, 18.224], [4.047, 1.944, 20.62], [5.24, 0.174, 22.301], [10.461, 1.918, 24.271], [10.492, 0.165, 22.315], [10.633, 7.216, 20.14], [8.547, 6.802, 15.45], [0.587, 9.816, 12.704], [6.797, 6.975, 14.118], [5.488, 1.659, 16.126], [5.244, 1.817, 12.307], [3.795, 0.269, 16.199], [4.98, 6.215, 14.294], [2.123, 5.592, 16.885], [7.232, 10.356, 16.005], [6.951, 6.936, 18.546], [6.667, 3.509, 16.055], [6.57, 1.901, 20.339], [1.45, 3.793, 18.516], [1.331, 1.183, 14.475], [10.505, 6.515, 15.893], [8.14, 1.83, 18.89], [8.283, 5.092, 16.502], [0.252, 3.485, 15.491], [1.561, 6.673, 13.158], [9.415, 9.509, 13.314], [6.677, 0.422, 14.0], [3.69, 7.151, 15.122], [2.783, 9.612, 14.398], [10.701, 0.977, 16.228], [4.125, 7.148, 18.847], [1.94, 7.599, 15.939], [5.376, 9.488, 15.94]]}, "run_times": ["melt and quench of 2 cells with the learned potential PET-MAD, 64 runs (170 atoms): 2,707 to 6,638 s each on 4 vCPUs (AMD EPYC, Intel Xeon).", "r²SCAN relaxation, 128 runs (170 atoms): 291 to 1,567 s each on 16 vCPUs (AMD EPYC, Intel Xeon).", "HSE06 single point, 4 runs (170 atoms): 476 to 1,054 s each on 16 vCPUs (AMD EPYC, Intel Xeon)."]}